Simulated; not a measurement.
{"formula": "TiPd8Sn2", "space_group": "C2/m", "property": "Bader charges", "method": {"name": "r²SCAN, with Bader's analysis of the density", "program": "our DFT code", "known_error": "In our tests on over 100 crystals, our DFT code's and VASP's mean charges of an element differed by 0.01 e in the median, and by about 0.3 e at most, in perchlorates, where our DFT code's match a calculation with all the electrons."}, "notes": ["Sites are numbered by element in the order of the structure's list, and are given only where an element's atoms differ by 0.05 e or more.", "A Bader charge is not an oxidation state: in a salt it's usually smaller, and in an alloy it also counts how the atoms share the space.", "Our own script averages the atoms' charges, and gives any maximum of the density on a bond between two like atoms of a non-metal or metalloid to those atoms.", "Electrons between the atoms, as in an electride, count as an atom's unless the density has a maximum there.", "The values leave out spin–orbit coupling."], "values": {"mean_charges_e": {"Ti": 1.59, "Pd": -0.4, "Sn": 0.79}, "charges_of_unlike_sites_e": {"Pd1": -0.39, "Pd2": -0.4, "Pd3": -0.42, "Pd4": -0.37}, "mean_basin_volumes_Å3": {"Ti": 9.8, "Pd": 16.8, "Sn": 15.8}}, "structure": {"cell": {"a": 14.23, "b": 4.098, "c": 6.433, "beta": 110.59}, "sites": [["Ti", "2a", 0, 0, 0], ["Pd", "4i", 0.0952, 0, 0.443], ["Pd", "4i", 0.1719, 0, 0.9196], ["Pd", "4i", 0.3532, 0, 0.7996], ["Pd", "4i", 0.4657, 0, 0.2585], ["Sn", "4i", 0.2924, 0, 0.3382]], "relaxed_in": "r²SCAN", "starting_structure": "a calculated one from the Alexandria database"}, "ground_state": {"method": "r²SCAN", "program": "our DFT code", "energy_above_hull_meV_per_atom": 70, "magnetic_order": "none"}, "run_times": {"this_property": ["Our DFT code, r²SCAN single point with Bader charges (11 atoms, 512 k-points): 34 s on 16 vCPUs (Intel Xeon)."]}}